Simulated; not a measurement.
{"formula": "KSbIF3", "space_group": "P-1", "property": "Mössbauer parameters", "of": {"nucleus": "121Sb"}, "method": {"name": "r²SCAN", "program": "dft", "known_error": "In our tests its isomer shifts missed 16 measured ones by 0.5 mm/s on average, and its quadrupole couplings missed 83 measured ones of various elements, three of them Sb's, by 10% in the median."}, "notes": ["The parameters are for atoms at rest. Velocities are for the γ ray of 37.13 keV. The coupling is eQVzz, for the ground level's tabulated quadrupole moment Q of −543 mb (Stone, IAEA, INDC(NDS)-0833, 2021).", "The isomer shift is against InSb, from the density at the nucleus by a straight line that is fitted to the measured shifts of 16 sites. In our tests that line put InSb itself at +0.47 mm/s, and not at zero. How well it ranks similar crystals hasn't been tested.", "Spin–orbit coupling is left out, which can move the gradients at and beside Sb and I. In our tests it moved some heavy elements' by next to nothing, and Bi's in Bi₂Se₃ by over half.", "The remaining notes are on the crystal's structure and ground state.", "The gap of a halide in r²SCAN is typically 25 to 35% too narrow, by our tests.", "With spin–orbit coupling a gap in r²SCAN is usually too narrow, so it needn't be nearer the real one than the gap without."], "structure": {"cell": {"a": 4.441, "b": 7.738, "c": 9.194, "alpha": 109.52, "beta": 101, "gamma": 105.24}, "sites": [["K", "2i", 0.0221, 0.188, 0.3733], ["Sb", "2i", 0.2925, 0.6739, 0.2175], ["I", "2i", 0.4357, 0.2683, 0.0856], ["F", "2i", 0.2264, 0.2353, 0.6865], ["F", "2i", 0.2914, 0.6367, 0.4204], ["F", "2i", 0.3895, 0.9589, 0.3247]], "relaxed_in": "r²SCAN", "starting_structure": "a calculated one from the Alexandria database"}, "values": {"sites": {"Sb": {"isomer_shift_mm_per_s": -5.84, "quadrupole_coupling_mm_per_s": 12.5, "Vzz_1e21_V_per_m2": -28.5, "asymmetry": 0.35, "Vzz_axis": "at 43° to its shortest bond (to F)"}}}, "ground_state": {"method": "r²SCAN", "program": "dft", "energy_above_hull_meV_per_atom": 0, "magnetic_order": "none"}, "notes_on_the_results": {"notes": ["By Löwdin's projections, Sb's valence shell holds 1.78 s and 1.70 p electrons, of which the p orbital along the axis of Vzz holds 0.68 electrons, and the two across it 0.51 each on average. These counts move charge from anions to cations, so they compare only between sites with like neighbours, and to about 0.03 electron. In our tests an imbalance of under 0.2 electron followed the gradient poorly. In a few test crystals an s electron was worth about −19 mm/s of shift, and a p electron +1."]}, "run_times": {"this_property": ["r²SCAN single point with electric field gradients (12 atoms, 168 k-points): 12 s on 16 vCPUs (Intel Xeon).", "r²SCAN single point (12 atoms, 168 k-points): 17 s on 16 vCPUs (Intel Xeon).", "Together these used 7.7 vCPU-minutes."]}}